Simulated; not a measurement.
{"formula": "Ag2CuCoF6", "space_group": "P2_1/c", "property": "relaxed structure and formation energy", "method": {"name": "r²SCAN+U (U = 2.3 eV on Co)", "program": "dft", "known_error": "On oxides and halides with a U in our tests, it missed measured formation enthalpies by 0.03 eV per atom and volumes by 1% on average. Its competing phases and elements may have used any of our builds. Put on one zero, their energies agreed within 0.13 meV per atom in nine of ten, but about one magnetic run in fifty ended in another state."}, "notes": ["A learned potential took the relaxation's first steps, and DFT finished it. No distortion of lower symmetry was looked for, except any that an order of spins or orbitals brings, so the crystal may be unstable against one.", "The hull is built from a list of measured and predicted phases of these elements, in the same method. Most of those were relaxed by a learned potential and then loosely by DFT, which in a few left the potential's cell as it was.", "The energies of the metals with a U, and of O₂, F₂ and Cl₂, each have a shift that is fitted to measured formation enthalpies.", "In our tests on fluorides of Cr and Co, the method favoured the metal's higher valence by about 0.2 eV per metal atom, which bears on the energy above the hull.", "A label such as F1 counts that element's sites, in the structure's order.", "The formation energy is relative to fcc Ag, fcc Cu, Co's fitted energy and F₂'s fitted energy.", "Our list of phases has no other structure of this formula, so none was compared.", "r²SCAN+U can choose the wrong magnetic order, or give one to a crystal that really has none."], "caution": "Some of these results are doubtful; see the notes after them.", "values": {"formation_energy_eV_per_atom": -1.728, "energy_above_hull_meV_per_atom": 15, "band_gap_eV": 0.55, "gap_is_direct": true, "least_direct_gap_eV": 0.55, "density_g_per_cm3": 6.05, "volume_Å3_per_atom": 12.41, "magnetic_order": "ferrimagnetic", "kind_of_order_is_decided_in_this_method": true, "net_moment_μB_per_formula_unit": 2.0, "dimensions_of_bonding": 3, "is_polar": false, "nearest_neighbours_Å": {"Cu–F": 1.89, "Co–F": 2.01, "Ag–F": 2.4}, "neighbours": {"Ag": "8 F at 2.40 to 2.81 Å [2 more F at 3.20 to 3.26 Å]", "Cu": "6 F (2 at 1.89, 2 at 2.07 and 2 at 2.12 Å) [CuF₆ octahedron, uneven bonds]", "Co": "6 F (2 at 2.01, 2 at 2.04 and 2 at 2.06 Å) [CoF₆ octahedron]", "F1": "1 Cu at 1.89 Å, 1 Co at 2.06 Å (Cu–F–Co 153°) and 2 Ag at 2.45 and 2.60 Å", "F2": "1 Co at 2.01 Å, 1 Cu at 2.12 Å (Co–F–Cu 154°) and 3 Ag (1 at 2.40, 1 at 2.65 and 1 at 2.81 Å)", "F3": "1 Co at 2.04 Å, 1 Cu at 2.07 Å (Co–F–Cu 157°) and 3 Ag (1 at 2.46, 1 at 2.67 and 1 at 2.72 Å)"}, "shortest_distances_of_other_pairs_Å": {"Ag–Co": 3.27, "Ag–Cu": 3.28, "Cu–Co": 3.84, "Ag–Ag": 3.84}, "lowest_mixture_of_other_formulas": [{"formula": "Ag2CuF4", "space_group": "P2_1/c", "share_of_atoms": 0.7, "formation_energy_eV_per_atom": -1.477, "structure_is_from": "our own calculations"}, {"formula": "CoF2", "space_group": "P4_2/mnm", "share_of_atoms": 0.3, "formation_energy_eV_per_atom": -2.363, "structure_is_from": "the Materials Project"}], "energy_above_that_mixture_meV_per_atom": 15}, "structure": {"cell": {"a": 5.668, "b": 5.71, "c": 9.491, "beta": 126.08}, "sites": [["Ag", "4e", 0.2599, 0.036, 0.7512], ["Cu", "2a", 0, 0, 0], ["Co", "2d", 0.5, 0, 0.5], ["F", "4e", 0.1586, 0.0169, 0.2391], ["F", "4e", 0.2661, 0.7063, 0.0463], ["F", "4e", 0.3253, 0.2158, 0.0374]], "relaxed_in": "r²SCAN+U (U = 2.3 eV on Co)", "before_relaxation": {"source": "a calculated one from the Alexandria database", "space_group": "P2_1/c", "cell": {"a": 5.747, "b": 5.854, "c": 9.646, "beta": 125.99}, "sites": [["Ag", "4e", 0.2612, 0.043, 0.7514], ["Cu", "2a", 0, 0, 0], ["Co", "2d", 0.5, 0, 0.5], ["F", "4e", 0.1564, 0.0137, 0.243], ["F", "4e", 0.2722, 0.6905, 0.0489], ["F", "4e", 0.3198, 0.2022, 0.0365]]}}, "notes_on_the_results": {"notes": ["Through its 8 F, Ag shares faces with 1 Cu and 1 Co, edges with 4 Ag, 2 Cu and 2 Co, and corners with 6 Ag, 1 Cu and 1 Co. Through its 6 F, Cu shares faces with 2 Ag, edges with 4 Ag, and corners with 2 Ag and 6 Co. Through its 6 F, Co shares faces with 2 Ag, edges with 4 Ag, and corners with 2 Ag and 6 Cu.", "Occupations of the d shells' natural orbitals, out of 1 for each spin, with U = 2.3 eV on Co: Co, majority 1.00 × 3, 0.99, 0.98 and minority 1.00 × 2, 0.10, 0.08, 0.03.", "The electrons with a U may settle in several states, and this is the lowest that a search found in this cell.", "The band gap is direct, at Γ. Both edges of the gap belong to the majority spin.", "The crystal has moments on Cu, which has no U, and in our tests on such compounds the gap in r²SCAN+U was typically a third of HSE06's."]}, "run_times": {"relaxation_and_ground_state": ["The learned potential PET-OMat, first guess at the structure, which DFT may not use (20 atoms): 11 s on 4 vCPUs (AMD EPYC).", "r²SCAN+U single point, 6 runs (20 atoms): from 12 s (24 k-points, spin-polarised, light settings) to 36 s (36 k-points, spin-polarised) on 4 vCPUs (AMD EPYC), summing to 2.3 min.", "r²SCAN+U single point, 20 runs (spin-polarised): from 11 s (20 atoms, 72 k-points, light settings) to 2.1 min (40 atoms, 36 k-points, light settings) on 16 vCPUs, summing to 11 min.", "r²SCAN+U search for the lowest filling of the orbitals, 2 runs (20 atoms, 12 k-points, spin-polarised, light settings): 28 s to 2.6 min each on 4 vCPUs (AMD EPYC).", "r²SCAN+U relaxation, 3 runs (20 atoms, 72 k-points): from 17 s (8 steps) to 40 s (spin-polarised, 9 steps) on 16 vCPUs (AMD EPYC), summing to 91 s.", "r²SCAN+U single point with band energies, 2 runs (20 atoms, 150 k-points, spin-polarised): 21 s (bands at 5 k-points) and 44 s (bands at 164 k-points) on 16 vCPUs (AMD EPYC).", "Together these used 4.0 vCPU-hours."]}}